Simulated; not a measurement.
{"formula": "GaAl2Sb3", "space_group": "Cc", "property": "point defect", "of": {"defect": "Ga on Al's site", "site": ["Al", "4a", 0.0005, 0.4165, 1.0003]}, "method": {"name": "r²SCAN+rVV10 supercell at one k-point, searched from several starting structures in PBEsol, corrected for its size, and set against HSE06's band edges", "program": "VASP 6.6.1, with our DFT code for the band edges and the permittivity, and pydefect 0.10.1 for the correction", "known_error": "This sort of defect wasn't checked systematically, but donors' levels deeper than 0.1 eV were 0.4 eV from measured ones on average, and anion vacancies' 0.6 eV; formation energies were 0.5 eV off for Schottky and Frenkel pairs, nearly all in halides, and a like calculation of neutral oxygen vacancies was 0.8 eV off."}, "notes": ["Charges from +2 to −2 were calculated, in a supercell of 48 atoms whose images lie 11.5 Å apart. There, at one mean-value k-point, away from Γ, VASP relaxed 14 defect structures with PBEsol, and then, with r²SCAN+rVV10, the best at each charge that the defect held. A relaxation stops, often at its first step in the second functional, once it is predicted to gain under 4 meV more in the first or 8 meV in the second, and that gain is counted. One that runs out of steps may have up to 50 meV left. The size correction (after Kumagai and Oba) uses a static permittivity of 12.7 to 12.8 by axis. Of two sites it is on the one that is lowest at a charge of 0, by 0.00 eV in PBEsol. Its other charges were started only there, and on another site its levels may differ.", "An electron that might trap itself beside it wasn't sought. Only the nearest neighbours are listed, so longer bonds may be left out.", "The remaining notes are on the crystal's structure and ground state.", "The gap in r²SCAN+rVV10 is typically 20 to 30% too narrow, by our tests.", "With spin–orbit coupling a gap in r²SCAN+rVV10 is usually too narrow, so it needn't be nearer the real one than the gap without."], "values": {"host_band_gap_eV": 1.58, "stable_charges": [0], "transition_levels": [], "formation_energy_with_fermi_level_at_valence_band_top_eV": {"0": -0.03}, "formation_energy_with_fermi_level_in_mid_gap_eV": -0.03, "growth_for_these_energies": {"favours_the_defect": "most", "chemical_potentials_from_elements_at_0_K_eV": {"Ga": 0.0, "Al": -0.06}, "in_equilibrium_with": ["solid GaSb from the Materials Project"]}}, "structure": {"cell": {"a": 7.518, "b": 13.024, "c": 7.519, "beta": 109.38}, "sites": [["Ga", "4a", 0, 0.0828, 0], ["Al", "4a", -0.0003, 0.2496, 0.5], ["Al", "4a", 0.0005, 0.4165, 1.0003], ["Sb", "4a", 0.1244, 0.0826, 0.3736], ["Sb", "4a", 0.1244, 0.2489, 0.8752], ["Sb", "4a", 0.1266, 0.4166, 0.3756]], "relaxed_in": "r²SCAN+rVV10", "starting_structure": "a calculated one from the Alexandria database"}, "ground_state": {"method": "r²SCAN+rVV10", "program": "our DFT code", "energy_above_hull_meV_per_atom": 3, "magnetic_order": "none"}, "notes_on_the_results": {"notes": ["Aligned by the mean electrostatic potential, HSE06's valence-band top lies 0.18 eV below r²SCAN+rVV10's, and its conduction-band bottom 0.15 eV above r²SCAN+rVV10's, whose gap is 1.25 eV with the supercell's settings. These values leave out spin–orbit coupling, which narrows the ground state's gap by 0.21 eV. Unless it is said below, a deep level stays put while those edges move, so its depth changes by that edge's shift.", "The defect is neutral at every Fermi level, with no level in the gap.", "At a charge of 0, it has 4 Sb at 2.65 Å, where Al had 4 Sb at 2.66 Å.", "These energies put the crystal 3 meV per atom above its competing phases of other formulas, which is within the functional's error, so it is taken as level with them, which narrows the chemical potentials' range or fixes them.", "When neutral it costs about nothing, so it mixes freely with the host."]}, "run_times": {"this_property": ["Our DFT code, r²SCAN single point, 2 runs (12 atoms): 10 s (3×3×3 k-mesh) and 43 s (5×5×5 k-mesh) on 4 vCPUs.", "Our DFT code, r²SCAN single point with band energies (12 atoms, 3×3×3 k-mesh, bands at 76 k-points): 12 s on 16 vCPUs (Intel Xeon).", "Our DFT code, r²SCAN single point with band energies, 4 runs (12 atoms): from 11 s (3×3×3 k-mesh, bands at 9 k-points) to 20 s (4×4×4 k-mesh, bands at 4 k-points) on 4 vCPUs (AMD EPYC), summing to 67 s.", "Our DFT code, HSE06 single point with band energies (12 atoms, 36 k-points, bands at 2 k-points): 2.2 min on 16 vCPUs (AMD EPYC).", "Our DFT code, r²SCAN DFPT Γ-point phonons, permittivity and Born charges with their ground state (12 atoms, 4×4×4 k-mesh, 6×6×6 k-mesh for the density and further k-points of its own for the field's response): 4.3 min on 16 vCPUs (AMD EPYC).", "pydefect, finite-size charge corrections, 12 runs: 2 s each on 4 vCPUs (Intel Xeon), summing to 24 s.", "Its runs, timed or not, include those on the perfect crystal, and any on an element, but not those behind its hull of competing phases."]}}